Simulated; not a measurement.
{"material": "TaNi₂ on c-BN(001)", "family": "contacts to nitride semiconductors", "design": {"semiconductor": "c-BN", "face": "(001)", "contact": "TaNi2"}, "name": "TaNi₂ on c-BN(001)", "semiconductor": "c-BN", "semiconductor_face": "(001)", "contact": "TaNi2", "contact_structure": "relaxed from COD 1522278", "contact_space_group": "I4/mmm", "spin": "none, so any magnetic order is left out", "terminating_element": null, "segregated_element": null, "method": "Periodic cells of alternating semiconductor and contact, each with two interfaces and its own orientation of the contact, which takes the strain. The learned potential PET-MAD chose each cell's endings and arrangement. Our DFT code then relaxed all but the semiconductor's middle in r²SCAN (PAW, 480 eV). A barrier joins r²SCAN's Fermi level to the bulk's HSE06 band edges through the electrostatic potential in that middle, with spin–orbit coupling in the valence edge. It and the interface energy are means of the cell's two interfaces. The interface energy is against the bulk semiconductor and the strained contact, whose strain energy is the learned potential's, at the chemical potentials given, which are in the middle of any range that is left free, and against the pure element for any added atoms. That with no reservoir has each cell at the potentials that favour it least, of those that the two crystals allow. A relaxation has settled once its forces are under 0.12 eV/Å and the next step promises under 0.03 eV, or once they are under 0.35 eV/Å and two steps have gained under 0.03 eV.", "check_against_measurements": {"summary": "This method failed its comparison with measurements on such contacts. Against published electron barriers of 13 contacts on GaN and AlN, it was 1.16 eV off (root mean square), though studies of n-type and p-type layers differ by more than that among themselves. Within one study, the difference between two contacts was 1.00 eV off, which is worse than the 0.42 eV of predicting none. AlGaN₂, BN, most compounds and interface energies are unchecked. That comparison came before the search was made to favour stoichiometric faces, and a rerun of most of its cases was still worse than predicting none. The calculated gaps of GaN and AlN are 3.15 and 5.61 eV, against a measured 3.43 (Liu et al., MRS Proceedings) and 6.02 (Physical Review B 82, 075208, 2010). So these values are this method's, and aren't known to be a real contact's.", "properties": {}}, "notes": ["with one cell, the barrier is that of the arrangement found, and another search could give a different one", "every interface is clean and at 0 K; the search lets the outer 3 to 4 Å of each crystal mix, which for a reactive metal can take up most or all of the contact, as that may be only 11 Å thick", "the search is short and can miss the lowest arrangement, and the barriers have no image lowering or band bending", "the k-mesh is shifted to leave out the zone's centre, so states at a band's very edge aren't sampled; a negative barrier means that the Fermi level lies in the band, and its size is rough", "VASP supplied the band edges' small steps from the k-mesh to the true extrema, and the spin–orbit shift", "in choosing the cells, any more or less N than a stoichiometric face has was priced at whichever end of the semiconductor's range of chemical potentials favours it least"], "electron_barrier_eV": 3.11, "hole_barrier_eV": 2.68, "hse06_band_gap_eV": 5.78, "interface_energy_J_per_m2": 4.06, "interface_energy_with_no_reservoir_J_per_m2": 4.1, "values_are": "means over the cells", "cells_without_a_result": 0, "barrier_standard_error_eV": 0.27, "barrier_standard_error_is": "from the 0.27 eV by which such a contact's cells usually scatter", "chemical_potentials_against_the_elements_eV": {"B": -1.32, "N": -1.32, "Ta": -0.48, "Ni": -0.24}, "cells": [{"contact_face": "(001)", "contact_strains_percent": [2.8, 2.8], "area_angstrom2": 52.2, "formula": "B72N72Ni39Ta20", "electron_barrier_eV": 3.11, "hole_barrier_eV": 2.68, "interface_energy_J_per_m2": 4.06, "rough_electron_barriers_at_the_semiconductors_upper_and_lower_faces_from_the_field_in_its_middle_eV": [3.19, 3.02], "k_mesh": [4, 4, 1], "largest_force_eV_per_angstrom": 0.15, "relaxation_settled": true, "thickest_mixed_layer_angstrom": 0.0, "contact_atoms": 59, "contact_atoms_over_3.6_angstrom_from_the_semiconductors": 36, "structure_from_the_learned_potential": {"lattice_angstrom": [[5.11, 5.11, 0.0], [-5.11, 5.11, 0.0], [-3.05, 0.378, 31.597]], "species": ["Ni", "Ni", "Ni", "Ni", "Ni", "Ta", "Ta", "Ta", "Ta", "Ta", "Ni", "Ni", "Ni", "Ni", "Ni", "N", "N", "N", "N", "B", "B", "B", "B", "B", "B", "B", "B", "N", "N", "N", "N", "N", "N", "N", "N", "B", "B", "B", "B", "B", "B", "B", "B", "N", "N", "N", "N", "N", "N", "N", "N", "B", "B", "B", "B", "B", "B", "B", "B", "N", "N", "N", "N", "N", "N", "N", "N", "B", "B", "B", "B", "B", "B", "B", "B", "N", "N", "N", "N", "N", "N", "N", "N", "B", "B", "B", "B", "B", "B", "B", "B", "N", "N", "N", "N", "N", "N", "N", "N", "B", "B", "B", "B", "B", "B", "B", "B", "N", "N", "N", "N", "N", "N", "N", "N", "B", "B", "B", "B", "B", "B", "B", "B", "N", "N", "N", "N", "N", "N", "N", "N", "B", "B", "B", "B", "B", "B", "B", "B", "N", "N", "N", "N", "N", "N", "N", "N", "B", "B", "B", "B", "B", "B", "B", "B", "N", "N", "N", "N", "Ni", "Ni", "Ni", "Ni", "Ta", "Ta", "Ta", "Ta", "Ta", "Ni", "Ni", "Ni", "Ni", "Ni", "Ni", "Ni", "Ni", "Ni", "Ni", "Ta", "Ta", "Ta", "Ta", "Ta", "Ni", "Ni", "Ni", "Ni", "Ni", "Ni", "Ni", "Ni", "Ni", "Ni", "Ta", "Ta", "Ta", "Ta", "Ta", "Ni", "Ni", "Ni", "Ni", "Ni"], "cartesian_positions_angstrom": [[-0.019, 3.318, -11.453], [-2.014, 7.327, -11.372], [1.059, 6.415, -11.364], [-3.06, 4.431, -11.329], [4.22, 5.529, -11.335], [2.258, 4.314, -10.297], [-1.01, 5.407, -10.133], [-2.008, 2.377, -10.041], [1.036, 1.406, -10.024], [0.125, 8.373, -9.958], [0.252, 3.68, -9.065], [-1.745, 7.448, -8.818], [1.318, 5.846, -8.803], [-3.357, 4.606, -8.782], [3.95, 5.408, -8.765], [1.325, 7.723, -8.135], [-1.477, 5.309, -8.115], [1.344, 2.406, -8.113], [-1.234, 2.395, -8.107], [-0.123, 5.14, -7.285], [0.06, 7.692, -7.267], [2.564, 5.14, -7.234], [-2.522, 2.565, -7.241], [0.004, 2.48, -7.223], [0.025, 10.194, -7.202], [2.405, 2.547, -7.102], [-2.485, 5.154, -7.065], [-0.023, 6.412, -6.364], [-0.023, 3.834, -6.358], [-0.0, 8.936, -6.341], [2.542, 3.852, -6.344], [2.55, 6.395, -6.311], [0.016, 1.243, -6.292], [-2.539, 3.841, -6.289], [-2.583, 6.408, -6.232], [1.263, 6.389, -5.424], [-1.276, 8.953, -5.413], [1.244, 3.85, -5.417], [3.827, 6.377, -5.395], [1.282, 8.93, -5.394], [-1.269, 6.404, -5.386], [-1.267, 3.827, -5.395], [1.255, 1.265, -5.349], [1.265, 5.116, -4.525], [3.831, 5.108, -4.516], [1.258, 2.562, -4.506], [-1.271, 7.676, -4.518], [-1.274, 2.555, -4.516], [1.274, 7.658, -4.517], [-1.268, 5.113, -4.515], [-3.839, 5.094, -4.496], [5.104, 5.102, -3.6], [-0.012, 2.563, -3.602], [-2.554, 2.554, -3.608], [-2.552, 5.105, -3.602], [2.552, 2.562, -3.61], [2.553, 5.108, -3.613], [-0.002, 5.109, -3.606], [0.002, 7.669, -3.604], [0.0, 1.278, -2.71], [0.0, 3.832, -2.71], [-2.555, 3.832, -2.71], [-2.555, 6.387, -2.71], [2.555, 3.832, -2.71], [2.555, 6.387, -2.71], [0.0, 6.387, -2.71], [0.0, 8.942, -2.71], [-3.832, 3.832, -1.807], [1.278, 1.278, -1.807], [3.832, 6.387, -1.807], [-1.278, 3.832, -1.807], [-1.278, 6.387, -1.807], [3.832, 3.832, -1.807], [1.278, 3.832, -1.807], [1.278, 6.387, -1.807], [-3.832, 5.11, -0.903], [1.278, 2.555, -0.903], [-1.278, 2.555, -0.903], [-1.278, 5.11, -0.903], [-1.278, 7.665, -0.903], [3.832, 5.11, -0.903], [1.278, 5.11, -0.903], [1.278, 7.665, -0.903], [-2.555, 2.555, 0.0], [-2.555, 5.11, 0.0], [5.11, 5.11, 0.0], [0.0, 2.555, 0.0], [0.0, 5.11, 0.0], [0.0, 7.665, 0.0], [2.555, 2.555, 0.0], [2.555, 5.11, 0.0], [-2.555, 3.832, 0.903], [-2.555, 6.387, 0.903], [0.0, 1.278, 0.903], [0.0, 3.832, 0.903], [0.0, 6.387, 0.903], [0.0, 8.942, 0.903], [2.555, 3.832, 0.903], [2.555, 6.387, 0.903], [3.832, 6.387, 1.807], [-1.278, 3.832, 1.807], [-3.832, 3.832, 1.807], [1.278, 1.278, 1.807], [1.278, 3.832, 1.807], [1.278, 6.387, 1.807], [-1.278, 6.387, 1.807], [3.832, 3.832, 1.807], [-1.278, 2.555, 2.71], [-1.278, 5.11, 2.71], [-3.832, 5.11, 2.71], [1.278, 2.555, 2.71], [1.278, 5.11, 2.71], [1.278, 7.665, 2.71], [-1.278, 7.665, 2.71], [3.832, 5.11, 2.71], [5.108, 5.109, 3.605], [-0.002, 2.558, 3.606], [2.558, 7.665, 3.605], [-2.556, 5.117, 3.6], [2.56, 2.565, 3.601], [2.555, 5.112, 3.604], [0.004, 5.122, 3.606], [-0.002, 7.668, 3.603], [-2.559, 3.84, 4.509], [-0.001, 1.274, 4.514], [-2.549, 6.399, 4.51], [2.559, 3.834, 4.512], [0.005, 3.842, 4.505], [2.558, 6.386, 4.51], [0.004, 6.404, 4.511], [-0.001, 8.936, 4.514], [-1.277, 3.844, 5.38], [-3.831, 6.395, 5.388], [3.832, 6.37, 5.398], [1.285, 3.836, 5.4], [1.281, 6.39, 5.398], [1.271, 8.933, 5.404], [-1.264, 6.407, 5.406], [-1.278, 8.935, 5.419], [1.264, 2.545, 6.288], [-1.272, 5.119, 6.288], [-1.292, 2.58, 6.29], [1.296, 5.129, 6.305], [-3.817, 5.108, 6.305], [3.842, 5.086, 6.325], [1.276, 7.666, 6.338], [-1.284, 7.666, 6.369], [-2.538, 5.187, 7.126], [2.548, 7.536, 7.12], [-0.023, 2.554, 7.196], [2.52, 2.552, 7.197], [2.571, 5.125, 7.211], [0.039, 5.128, 7.222], [0.016, 10.196, 7.257], [-0.003, 7.67, 7.361], [0.104, 3.826, 8.078], [-0.097, 1.29, 8.106], [-0.019, 6.36, 8.171], [0.148, 8.964, 8.191], [-3.337, 6.213, 8.682], [2.955, 6.543, 8.718], [2.158, 3.784, 8.748], [-1.434, 4.848, 8.827], [-3.193, 3.621, 9.687], [4.281, 4.778, 9.839], [-0.003, 2.699, 9.884], [0.992, 5.764, 9.896], [-1.774, 7.026, 10.114], [-3.894, 5.788, 11.157], [3.032, 6.843, 11.181], [2.036, 3.774, 11.235], [-1.044, 4.711, 11.255], [0.21, 7.835, 11.24], [-3.012, 3.753, 12.494], [1.02, 5.791, 12.511], [0.042, 2.681, 12.479], [4.174, 4.751, 12.437], [-1.96, 6.845, 12.56], [-4.026, 5.781, 13.76], [0.065, 7.842, 13.815], [-0.967, 4.75, 13.788], [3.116, 6.798, 13.753], [2.092, 3.756, 13.786], [-2.998, 3.729, 15.05], [1.086, 5.798, 15.061], [0.062, 2.704, 15.039], [4.131, 4.771, 15.036], [-2.005, 6.813, 15.073], [-4.051, 5.763, 16.349], [0.043, 7.843, 16.375], [-0.95, 4.767, 16.356], [3.132, 6.797, 16.357], [2.097, 3.76, 16.391], [0.065, 2.706, 17.626], [4.13, 4.759, 17.66], [-2.003, 6.81, 17.646], [-3.008, 3.731, 17.618], [1.093, 5.804, 17.655], [-4.025, 5.758, 18.878], [0.019, 7.841, 18.923], [-0.939, 4.76, 18.866], [3.158, 6.819, 18.914], [2.051, 3.756, 18.992]]}, "structure_relaxed_in_r2scan": {"lattice_angstrom": [[5.11, 5.11, 0.0], [-5.11, 5.11, 0.0], [-3.138, 0.426, 31.603]], "species": ["Ni", "Ni", "Ni", "Ni", "Ni", "Ta", "Ta", "Ta", "Ta", "Ta", "Ni", "Ni", "Ni", "Ni", "Ni", "N", "N", "N", "N", "B", "B", "B", "B", "B", "B", "B", "B", "N", "N", "N", "N", "N", "N", "N", "N", "B", "B", "B", "B", "B", "B", "B", "B", "N", "N", "N", "N", "N", "N", "N", "N", "B", "B", "B", "B", "B", "B", "B", "B", "N", "N", "N", "N", "N", "N", "N", "N", "B", "B", "B", "B", "B", "B", "B", "B", "N", "N", "N", "N", "N", "N", "N", "N", "B", "B", "B", "B", "B", "B", "B", "B", "N", "N", "N", "N", "N", "N", "N", "N", "B", "B", "B", "B", "B", "B", "B", "B", "N", "N", "N", "N", "N", "N", "N", "N", "B", "B", "B", "B", "B", "B", "B", "B", "N", "N", "N", "N", "N", "N", "N", "N", "B", "B", "B", "B", "B", "B", "B", "B", "N", "N", "N", "N", "N", "N", "N", "N", "B", "B", "B", "B", "B", "B", "B", "B", "N", "N", "N", "N", "Ni", "Ni", "Ni", "Ni", "Ta", "Ta", "Ta", "Ta", "Ta", "Ni", "Ni", "Ni", "Ni", "Ni", "Ni", "Ni", "Ni", "Ni", "Ni", "Ta", "Ta", "Ta", "Ta", "Ta", "Ni", "Ni", "Ni", "Ni", "Ni", "Ni", "Ni", "Ni", "Ni", "Ni", "Ta", "Ta", "Ta", "Ta", "Ta", "Ni", "Ni", "Ni", "Ni", "Ni"], "cartesian_positions_angstrom": [[0.002, 3.244, -11.521], [-1.92, 7.25, -11.398], [1.142, 6.372, -11.369], [-2.946, 4.32, -11.34], [4.287, 5.453, -11.377], [2.316, 4.232, -10.32], [-0.927, 5.326, -10.102], [-1.91, 2.299, -10.017], [1.096, 1.346, -10.078], [0.182, 8.264, -9.951], [0.322, 3.563, -9.179], [-1.722, 7.397, -8.856], [1.371, 5.779, -8.819], [-3.341, 4.586, -8.827], [4.101, 5.29, -8.842], [1.314, 7.699, -8.133], [-1.503, 5.306, -8.14], [1.377, 2.367, -8.146], [-1.234, 2.455, -8.104], [-0.078, 5.127, -7.321], [0.034, 7.678, -7.29], [2.59, 5.139, -7.257], [-2.519, 2.561, -7.258], [0.007, 2.484, -7.244], [-0.048, 10.195, -7.162], [2.45, 2.542, -7.126], [-2.476, 5.148, -7.07], [-0.02, 6.391, -6.374], [-0.006, 3.832, -6.366], [-0.004, 8.935, -6.336], [2.54, 3.852, -6.355], [2.56, 6.386, -6.323], [0.014, 1.244, -6.293], [-2.538, 3.839, -6.294], [-2.58, 6.399, -6.24], [1.269, 6.387, -5.446], [-1.285, 8.942, -5.428], [1.255, 3.856, -5.439], [3.825, 6.378, -5.408], [1.279, 8.935, -5.411], [-1.265, 6.395, -5.404], [-1.261, 3.825, -5.412], [1.258, 1.272, -5.367], [1.268, 5.116, -4.526], [3.826, 5.101, -4.515], [1.268, 2.569, -4.511], [-1.278, 7.67, -4.519], [-1.273, 2.55, -4.511], [1.269, 7.662, -4.524], [-1.266, 5.11, -4.512], [-3.838, 5.1, -4.497], [5.104, 5.105, -3.605], [-0.002, 2.559, -3.607], [-2.56, 2.553, -3.615], [-2.554, 5.107, -3.607], [2.551, 2.56, -3.611], [2.55, 5.109, -3.617], [-0.0, 5.112, -3.611], [-0.003, 7.666, -3.612], [0.0, 1.278, -2.71], [0.0, 3.832, -2.71], [-2.555, 3.832, -2.71], [-2.555, 6.387, -2.71], [2.555, 3.832, -2.71], [2.555, 6.387, -2.71], [0.0, 6.387, -2.71], [0.0, 8.942, -2.71], [-3.832, 3.832, -1.807], [1.278, 1.278, -1.807], [3.832, 6.387, -1.807], [-1.278, 3.832, -1.807], [-1.278, 6.387, -1.807], [3.832, 3.832, -1.807], [1.278, 3.832, -1.807], [1.278, 6.387, -1.807], [-3.832, 5.11, -0.903], [1.278, 2.555, -0.903], [-1.278, 2.555, -0.903], [-1.278, 5.11, -0.903], [-1.278, 7.665, -0.903], [3.832, 5.11, -0.903], [1.278, 5.11, -0.903], [1.278, 7.665, -0.903], [-2.555, 2.555, 0.0], [-2.555, 5.11, 0.0], [5.11, 5.11, 0.0], [0.0, 2.555, 0.0], [0.0, 5.11, 0.0], [0.0, 7.665, 0.0], [2.555, 2.555, 0.0], [2.555, 5.11, 0.0], [-2.555, 3.832, 0.903], [-2.555, 6.387, 0.903], [0.0, 1.278, 0.903], [0.0, 3.832, 0.903], [0.0, 6.387, 0.903], [0.0, 8.942, 0.903], [2.555, 3.832, 0.903], [2.555, 6.387, 0.903], [3.832, 6.387, 1.807], [-1.278, 3.832, 1.807], [-3.832, 3.832, 1.807], [1.278, 1.278, 1.807], [1.278, 3.832, 1.807], [1.278, 6.387, 1.807], [-1.278, 6.387, 1.807], [3.832, 3.832, 1.807], [-1.278, 2.555, 2.71], [-1.278, 5.11, 2.71], [-3.832, 5.11, 2.71], [1.278, 2.555, 2.71], [1.278, 5.11, 2.71], [1.278, 7.665, 2.71], [-1.278, 7.665, 2.71], [3.832, 5.11, 2.71], [5.107, 5.105, 3.614], [-0.0, 2.559, 3.61], [2.555, 7.667, 3.61], [-2.556, 5.111, 3.611], [2.557, 2.556, 3.612], [2.556, 5.108, 3.614], [-0.0, 5.116, 3.61], [0.001, 7.667, 3.615], [-2.562, 3.832, 4.51], [-0.0, 1.273, 4.51], [-2.547, 6.393, 4.51], [2.557, 3.828, 4.517], [-0.004, 3.842, 4.51], [2.555, 6.388, 4.512], [0.003, 6.397, 4.518], [-0.002, 8.934, 4.525], [-1.288, 3.846, 5.399], [-3.83, 6.39, 5.398], [3.835, 6.375, 5.408], [1.277, 3.837, 5.409], [1.28, 6.391, 5.419], [1.274, 8.932, 5.425], [-1.267, 6.412, 5.425], [-1.279, 8.934, 5.441], [1.262, 2.549, 6.294], [-1.269, 5.129, 6.29], [-1.302, 2.575, 6.3], [1.297, 5.123, 6.314], [-3.816, 5.107, 6.308], [3.844, 5.093, 6.332], [1.275, 7.66, 6.351], [-1.292, 7.671, 6.385], [-2.535, 5.191, 7.141], [2.546, 7.558, 7.152], [-0.03, 2.559, 7.195], [2.508, 2.542, 7.212], [2.572, 5.115, 7.202], [0.036, 5.128, 7.246], [0.027, 10.203, 7.276], [-0.009, 7.661, 7.379], [0.089, 3.822, 8.086], [-0.093, 1.306, 8.106], [-0.034, 6.355, 8.197], [0.153, 8.966, 8.208], [-3.332, 6.162, 8.691], [2.938, 6.506, 8.732], [2.17, 3.777, 8.784], [-1.444, 4.795, 8.868], [-3.213, 3.581, 9.669], [4.224, 4.694, 9.847], [-0.007, 2.66, 9.88], [0.981, 5.757, 9.903], [-1.798, 6.964, 10.135], [-3.979, 5.746, 11.142], [3.048, 6.834, 11.174], [1.979, 3.719, 11.248], [-1.002, 4.671, 11.265], [0.168, 7.84, 11.252], [-3.028, 3.729, 12.476], [1.043, 5.788, 12.516], [0.044, 2.634, 12.486], [4.128, 4.704, 12.457], [-2.016, 6.801, 12.558], [-4.051, 5.739, 13.753], [0.042, 7.808, 13.814], [-0.979, 4.721, 13.776], [3.105, 6.778, 13.749], [2.068, 3.727, 13.799], [-3.015, 3.697, 15.037], [1.069, 5.772, 15.066], [0.044, 2.678, 15.046], [4.113, 4.746, 15.045], [-2.02, 6.778, 15.073], [-4.075, 5.73, 16.332], [0.02, 7.816, 16.354], [-0.966, 4.741, 16.34], [3.122, 6.763, 16.342], [2.094, 3.734, 16.375], [0.051, 2.687, 17.616], [4.123, 4.728, 17.666], [-2.022, 6.784, 17.638], [-3.027, 3.704, 17.601], [1.077, 5.776, 17.639], [-4.042, 5.763, 18.87], [0.003, 7.769, 18.901], [-0.966, 4.751, 18.857], [3.156, 6.796, 18.894], [2.041, 3.717, 18.969]]}}], "run_times": ["structure search with the learned potential PET-MAD (203 atoms): 1,095 s on 16 vCPUs (Intel Xeon).", "r²SCAN relaxation in our DFT code (203 atoms): 452 s on 16 vCPUs (Intel Xeon).", "r²SCAN single point in our DFT code (203 atoms): 1,262 s on 16 vCPUs (AMD EPYC)."]}